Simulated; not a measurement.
{"formula": "RbSrMnCl5", "space_group": "C2/c", "property": "relaxed structure and formation energy", "method": {"name": "r²SCAN+U+rVV10 (U = 1.7 eV on Mn)", "program": "dft", "known_error": "On oxides and halides with a U in our tests, it missed measured formation enthalpies by 0.03 eV per atom and volumes by 2% on average. Its competing phases and elements may have used any of our builds. Put on one zero, their energies agreed within 0.13 meV per atom in nine of ten, but about one magnetic run in fifty ended in another state."}, "notes": ["A learned potential took the relaxation's first steps, and DFT finished it. No distortion of lower symmetry was looked for, except any that an order of spins or orbitals brings, so the crystal may be unstable against one.", "The hull is built from a list of measured and predicted phases of these elements, in the same method. Most of those were relaxed by a learned potential and then loosely by DFT, which in a few left the potential's cell as it was.", "The energies of the metals with a U, and of O₂, F₂ and Cl₂, each have a shift that is fitted to measured formation enthalpies.", "A label such as Cl1 counts that element's sites, in the structure's order.", "The formation energy is relative to bcc Rb, fcc Sr (ferromagnetic in r²SCAN+rVV10, unlike the real metal; the moments lower that metal by about 8 meV per Sr atom), Mn's fitted energy and Cl₂'s fitted energy.", "Our list of phases has no other structure of this formula, so none was compared.", "In our tests on five chlorides and bromides, the gap in r²SCAN with a U was up to 1.5 eV too narrow.", "r²SCAN+U+rVV10 can choose the wrong magnetic order, or give one to a crystal that really has none."], "caution": "Some of these results are doubtful; see the notes after them.", "values": {"formation_energy_eV_per_atom": -2.19, "energy_above_hull_meV_per_atom": 90, "band_gap_eV": 4.74, "gap_is_direct": true, "least_direct_gap_eV": 4.74, "density_g_per_cm3": 2.61, "volume_Å3_per_atom": 32.24, "magnetic_order": "ferromagnetic", "kind_of_order_is_decided_in_this_method": false, "net_moment_μB_per_formula_unit": 5.0, "dimensions_of_bonding": 3, "is_polar": false, "nearest_neighbours_Å": {"Mn–Cl": 2.37, "Sr–Cl": 2.77, "Rb–Cl": 3.15}, "neighbours": {"Rb": "9 Cl (5 at 3.15 to 3.34 and 4 at 3.91 to 4.02 Å)", "Sr": "6 Cl (2 at 2.77, 2 at 2.92 and 2 at 2.94 Å) [SrCl₆ octahedron, angles 82 to 98°]", "Mn": "4 Cl (2 at 2.37 and 2 at 2.39 Å) [MnCl₄ tetrahedron, angles 103 to 117°]", "Cl1": "2 Sr at 2.77 Å (126° apart) and 1 Rb at 3.15 Å", "Cl2": "1 Mn at 2.37 Å, 1 Sr at 2.92 Å and 2 Rb at 3.24 and 3.91 Å", "Cl3": "1 Mn at 2.39 Å, 1 Sr at 2.94 Å and 2 Rb at 3.34 and 4.02 Å"}, "lowest_mixture_of_other_formulas": [{"formula": "RbMnCl3", "space_group": "P6_3/mmc", "share_of_atoms": 0.625, "formation_energy_eV_per_atom": -1.933, "structure_is_from": "the Materials Project"}, {"formula": "SrCl2", "space_group": "Pnma", "share_of_atoms": 0.375, "formation_energy_eV_per_atom": -2.857, "structure_is_by_analogy": true}], "energy_above_that_mixture_meV_per_atom": 90}, "structure": {"cell": {"a": 9.021, "b": 12.48, "c": 9.872, "beta": 111.81}, "sites": [["Rb", "4e", 0, 0.3525, 0.25], ["Sr", "4a", 0, 0, 0], ["Mn", "4e", 0, 0.6829, 0.25], ["Cl", "4e", 0, 0.1004, 0.25], ["Cl", "8f", 0.1241, 0.2077, 0.6267], ["Cl", "8f", 0.1709, 0.4294, 0.9399]], "relaxed_in": "r²SCAN+U+rVV10 (U = 1.7 eV on Mn)", "before_relaxation": {"source": "a calculated one from the Alexandria database", "space_group": "C2/c", "cell": {"a": 9.314, "b": 12.6, "c": 10.306, "beta": 112.78}, "sites": [["Rb", "4e", 0, 0.344, 0.25], ["Sr", "4a", 0, 0, 0], ["Mn", "4e", 0, 0.6825, 0.25], ["Cl", "4e", 0, 0.0901, 0.25], ["Cl", "8f", 0.114, 0.2096, 0.6273], ["Cl", "8f", 0.1716, 0.4326, 0.9233]]}}, "notes_on_the_results": {"notes": ["The lowest orders that were compared lie within 1 meV per magnetic atom of each other, so in this method the crystal would order only below about 10 K, if at all, unless other pairs of spins couple more strongly.", "Through its 6 Cl, Sr shares corners with 2 Sr (Sr–Cl–Sr 126°) and 4 Mn. Through its 4 Cl, Mn shares corners with 4 Sr. That count leaves out Rb.", "The SrCl₂ in the mixture lies 9 meV per atom below a measured form, which is in space group Fm-3m (COD 1541509).", "The magnetic order is undecided, since the lowest states are too close to rank with confidence.", "The gap depends on the order: in r²SCAN+U+rVV10 and on the same k-points, another state, with opposed spins and no net moment, has a gap that is 0.26 eV wider.", "Occupations of the d shells' natural orbitals, out of 1 for each spin, with U = 1.7 eV on Mn: Mn, majority 1.00 × 3, 0.99 × 2 and minority 0.08, 0.07, 0.06, 0.04, 0.03.", "The band gap is direct, at Γ. Both edges of the gap belong to the majority spin."]}, "run_times": {"relaxation_and_ground_state": ["The learned potential PET-OMat, first guess at the structure, which DFT may not use (16 atoms): 11 s on 4 vCPUs (AMD EPYC).", "r²SCAN+U+rVV10 single point, 10 runs (spin-polarised): from 6 s (32 atoms, 8 k-points, light settings) to 23 s (16 atoms, 84 k-points) on 16 vCPUs, summing to 2.2 min.", "r²SCAN+U+rVV10 single point, 5 runs (16 atoms, spin-polarised, light settings): from 9 s to 12 s (both of those: 16 k-points) on 4 vCPUs (AMD EPYC), summing to 53 s.", "r²SCAN+U+rVV10 relaxation (16 atoms, 3×3×3 k-mesh, spin-polarised, 6 steps): 23 s on 16 vCPUs (Intel Xeon).", "r²SCAN+U+rVV10 single point with band energies, 2 runs (16 atoms, 84 k-points, spin-polarised): 26 s (bands at 5 k-points) and 32 s (bands at 51 k-points) on 16 vCPUs (Intel Xeon).", "Together these used 62 vCPU-minutes."]}}